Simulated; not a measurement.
{"formula": "HfPd5Sb", "space_group": "P4/mmm", "property": "optical response and colour of a metal", "method": {"name": "r²SCAN", "program": "dft", "known_error": "In our tests on 21 metals, its reflectance near 633 nm missed the measured one by 4 percentage points in the median, but by 19 to 28 in copper, TiN and AuAl₂, and in an earlier test by 38 in VN."}, "notes": ["The spectrum is that of independent particles, without local fields or spin–orbit coupling. The free electrons' damping isn't calculated, but taken as 0.1 eV. The transitions between bands are smeared by 0.1 eV, and their lifetimes, which would smooth peaks and dips, are left out.", "A reflectance is a flat surface's at normal incidence, and the colour is that of its mirror reflection in daylight. They and ε are means over polarisations. The film is free-standing and has that mean ε, and the sunlight is AM1.5G. The sphere is far smaller than the wavelength, and a value for a range is a mean over photon energy.", "The lowest plasmon is taken as the first energy at which ε₁ rises through zero with an ε₂ under 2, or under 5 if that zero is sharp."], "structure": {"cell": {"a": 4.019, "c": 7.523}, "sites": [["Hf", "1a", 0, 0, 0], ["Pd", "1c", 0.5, 0.5, 0], ["Pd", "4i", 0, 0.5, 0.2599], ["Sb", "1d", 0.5, 0.5, 0.5]], "relaxed_in": "r²SCAN", "starting_structure": "a calculated one from the Alexandria database"}, "values": {"unscreened_plasma_energy_of_free_electrons_eV": 2.58, "least_unscreened_plasma_energy_over_polarisations_eV": 2.29, "polarisation_of_plasmon_and_onset": "across c", "lowest_plasmon_eV": null, "interband_onset_eV": null, "reflectance_percent": {"450 nm": 58, "550 nm": 60, "633 nm": 60, "650 nm": 60}, "permittivity_at_633_nm": {"ε1": 7.6, "ε2": 30}, "interband_ε2": {"0.5 eV": 26, "0.75 eV": 53, "1 eV": 37, "1.25 eV": 24, "1.5 eV": 24, "2 eV": 29, "3 eV": 16, "5 eV": 7.8}, "colour_CIELAB": {"L*": 82, "a*": 0, "b*": 2, "C*": 2}, "sunlight_absorbed_by_an_opaque_piece_percent": 42, "daylight_through_a_10_nm_film_percent": 13, "width_of_hyperbolic_range_eV": 0.0, "absorption_of_a_small_sphere_in_water_um2_per_um3": {"400 to 700 nm": 11, "700 to 1350 nm": 3.6}, "mean_interband_ε2_from_800_to_2500_nm": 35}, "ground_state": {"method": "r²SCAN", "program": "dft", "energy_above_hull_meV_per_atom": 26, "magnetic_order": "none"}, "notes_on_the_results": {"notes": ["The free electrons' plasma energy is 2.58 eV (2.7 across c and 2.3 along c). The plasmon is given for light polarised across c, where the crystal conducts best. That polarisation's ε₁ first rises through zero at 0.35 eV, but with an ε₂ of 25 that is too damped to count as a plasmon. That polarisation has no plasmon up to 24 eV.", "Up to 8 eV, the mean ε₂ of the transitions between bands has local peaks of 53 at 0.8 eV and 35 at 2.3 eV. For light polarised across c, the ε₂ of the transitions between bands is already over 1 at 0.3 eV, the lowest energy that is looked at, so no onset is given.", "At 633 nm, by axis, ε is −4.2 + 32i across c and 31 + 25i along c. Depending on the polarisation, it reflects 63% across c and 55% along c, a contrast of 8 points.", "The absorption of a small sphere of it in water has no strong, clear peak between 0.5 and 5 eV, but rises to 66 μm² per μm³ by 5 eV. The sphere's plasmon needs ε₁ near −3.5 and a small ε₂.", "From 1.88 eV to 2.34 eV, ε₁ is negative for one polarisation and positive for another, and that is the widest of several such stretches. But to count as hyperbolic it has to be larger in size than ε₂ in both, and no such range is 0.05 eV wide. Within that stretch it comes nearest at 2.12 eV, where ε is −4.9 + 24i across c and 34 + 41i along c."]}, "run_times": {"this_property": ["r²SCAN single point with independent-particle optics (7 atoms, 486 k-points, 134 bands, k·p interpolation between the k-points): 1.7 min on 4 vCPUs (AMD EPYC)."]}}